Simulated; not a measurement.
{"formula": "ZnCr5S8", "space_group": "I-4m2", "property": "dielectric response", "method": {"name": "PBEsol+U (U = 2.8 eV on Cr) perturbation theory, at 0 K, in its magnetic order", "program": "dft", "known_error": "In our tests of PBEsol on magnetic insulators, nearly all with a U, the electronic permittivity was typically 17% above the measured one (17 crystals, whose mean errors ran from 5 to 40%), and the static one typically 15% off, mostly too high, and at worst by about 43% (19, many measured at room temperature)."}, "notes": ["The remaining notes are on the crystal's structure and ground state.", "r²SCAN can choose the wrong magnetic order, or give one to a crystal that really has none."], "caution": "Some of these results are doubtful; see the notes after them.", "structure": {"cell": {"a": 7.228, "c": 9.652}, "sites": [["Zn", "2a", 0, 0, 0], ["Cr", "2c", 0, 0.5, 0.25], ["Cr", "8i", 0.2506, 0, 0.3755], ["S", "8i", 0.2195, 0, 0.6263], ["S", "8i", 0.2746, 0, 0.1282]], "relaxed_in": "r²SCAN", "starting_structure": "a calculated one from the Alexandria database"}, "values": {"static_permittivity": null, "electronic_permittivity": null, "ionic_permittivity": null, "refractive_index": null, "principal_refractive_indices": null, "birefringence": null, "reflectance_below_the_gap": null, "electronic_polarisability_Å3_per_formula_unit": null, "static_permittivity_tensor": null, "electronic_permittivity_tensor": null, "born_charges_e": null, "infrared_active_frequencies_cm-1": null, "permittivity_that_each_adds": null, "other_optical_frequencies_cm-1": null, "highest_polar_longitudinal_frequency_cm-1": null}, "ground_state": {"method": "r²SCAN", "program": "dft", "energy_above_hull_meV_per_atom": 19, "magnetic_order": "ferromagnetic"}, "notes_on_the_results": {"notes": ["In r²SCAN the gap is under 0.3 eV, so the crystal was relaxed again in PBEsol+U, with a U of 2.8 eV on Cr. These results are for that crystal, and the structure that is given is the one from which it began. The new cell is 1.2% smaller, and its gap on the k-mesh is 0.05 eV.", "The numbers that follow are only as calculated, and are too unsure to count as results. In PBEsol+U the gap is only 0.05 eV, under our limit of 0.1 eV, below which the response to a field may not be converged.", "The k-mesh may be coarse for the vibrations. It wasn't refined further, since a small error in their forces would change the static permittivity by under 4%.", "Electronic permittivity ε∞, with the ions held: 12.07 in the plane of a and b and 13.38 along c, with a mean of 12.51. Well below the gap and above the vibrations, the mean gives a refractive index of 3.537, and the birefringence is 0.183, with the higher index for a field along c. The least direct gap is only 0.48 eV in PBEsol+U, whose gaps are usually too narrow, so the electronic permittivity and the figures that grow with it may be too large. In our tests r²SCAN's ε∞ was 7% above measurement in GaAs, but 29% in Cu₂O, whose band edge has d states.", "Born charges in e, as means over directions: Zn +2.17, Cr1 +1.70 (principal values +1.25, +1.25 and +2.60), Cr2 +1.75 (principal values +1.06, +1.36 and +2.82), S1 −1.17 (principal values −1.78, −0.98 and −0.75), S2 −1.55 (principal values −1.72, −1.53 and −1.38).", "Static permittivity, with the ions free and the cell held: 13.5 in the plane of a and b and 17.5 along c, with a mean of 14.9. Of the 2.36 that the ions add to the mean permittivity, 0.51 comes from the vibration at 101 cm⁻¹ (kinetic energy 80% Cr and 20% S), 0.31 from that at 333 cm⁻¹ (62% S and 36% Cr) and 0.28 from that at 375 cm⁻¹ (64% S and 36% Cr). The polar vibrations' mean frequency, weighted by what each adds and taken over inverse squares, is 171 cm⁻¹.", "Optical vibrations at Γ, without the longitudinal shift, run from 101 to 375 cm⁻¹, and number 39. The lowest optical vibration's kinetic energy is 80% Cr and 20% S, and the highest one's 64% S and 36% Cr. With the field that a long polar wave brings, the highest frequency in any direction is 383 cm⁻¹.", "The remaining notes are on the crystal's structure and ground state.", "The crystal's relaxation began in space group F-43m with 14 atoms in the primitive cell, and didn't keep that symmetry.", "The gap depends on the magnetic order: on the k-points of the final runs in r²SCAN, an order with opposed spins at +6.9 meV per Cr has a gap about 0.5 eV wider than the given order's.", "Calculated moments can open a gap as narrow as this crystal's in one that is really a metal, as r²SCAN's do in TaSe₂, though a real gap may also be wider."]}, "run_times": {"this_property": ["r²SCAN+U single point, 6 runs (28 atoms, 36 k-points, spin-polarised): 45 s to 1.8 min each on 4 vCPUs (AMD EPYC), summing to 7.3 min.", "r²SCAN+U single point, 2 runs (28 atoms, spin-polarised): 24 s (72 k-points) and 26 s (128 k-points) on 16 vCPUs (AMD EPYC).", "r²SCAN+U search for the lowest filling of the orbitals (28 atoms, 4 k-points, spin-polarised, light settings): 39 s on 4 vCPUs (AMD EPYC).", "r²SCAN+U relaxation (28 atoms, 36 k-points, spin-polarised, 6 steps): 35 s on 16 vCPUs (AMD EPYC).", "PBEsol+U single point, 7 runs (spin-polarised): from 34 s (14 atoms, 7×7×7 k-mesh) to 86 s (28 atoms, 36 k-points) on 4 vCPUs (AMD EPYC), summing to 6.5 min.", "PBEsol+U single point (28 atoms, 192 k-points, spin-polarised): 35 s on 16 vCPUs (AMD EPYC).", "PBEsol+U search for the lowest filling of the orbitals (28 atoms, 4 k-points, spin-polarised, light settings): 30 s on 4 vCPUs (AMD EPYC).", "PBEsol+U relaxation (28 atoms, 72 k-points, spin-polarised, 6 steps): 40 s on 16 vCPUs (AMD EPYC).", "PBEsol+U single point with band energies, 2 runs (14 atoms, 7×7×7 k-mesh, spin-polarised): 15 s (bands at 12 k-points) and 27 s (bands at 107 k-points) on 16 vCPUs (AMD EPYC).", "PBEsol+U DFPT Γ-point phonons, permittivity and Born charges with their ground state (14 atoms, 144 k-points, further k-points of its own for the field's response, spin-polarised): 2.7 min on 16 vCPUs (Intel Xeon).", "Together these used 2.6 vCPU-hours."]}}